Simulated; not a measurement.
{"material": "AlN with Mg on 8.33% of the cation sites and O on 8.33% of the anion sites, stress-free", "wanted": "its permittivity, stiffness and piezoelectric constants", "series": ["AlN with n Mg on cation sites and n O on anion sites, in a cell of 48 formula units, stress-free: the number n changes", "Wurtzites with 4 Mg on cation sites and 4 O on anion sites, in a cell of 48 formula units, stress-free: the host changes", "AlN with 4 X on cation sites and 4 O on anion sites, in a cell of 48 formula units, stress-free: the element X changes"], "method": "Plane-wave PAW DFT in our DFT code, at 0 K, in a neutral periodic cell of 48 formula units, Al44Mg4N44O4, with a smooth cutoff centred at 570 eV (510 in HSE06). Structures were searched with the learned potential PET-MAD, and relaxed on the forces of r²SCAN+rVV10. The cations are in one fixed quasi-random arrangement. Vacancies and guest anions are on the lowest sites that a search of the stress-free phase found. The cell's a and c are relaxed, and it keeps its hexagonal shape. Values in r²SCAN, PBEsol, LDA and HSE06 are each relaxed again in that functional, on its own lattice. Gaps are between the last filled and the first empty level on four k-points that include Γ, after a search for lower electronic states. Optical permittivities and Born charges are by perturbation theory, on k-points that our DFT code refines. The ions' harmonic response, the stiffness and the Berry phases are by finite differences on the k-point (¼, ¼, ¼), and in HSE06 on those four points.", "definitions": "Permittivities are relative and at fixed strain, stiffnesses are at fixed field, and piezoelectric constants are the proper ones. All are those of one domain, with no part from moving walls, hopping defects or a change of phase. Axis 3 is c, from a cation to the anion that it bonds along c, and the tensors are averaged about it. d33f = e33/C33 and e31f = e31 − e33·C13/C33 are a clamped film's, kt² = e33²/(e33² + ε₀·ε33·C33), and the sound speed is the longitudinal one at open circuit. The effective polar frequency is that at which one vibration with all the Born charges' strength would give the ions' part of the permittivity. The shifts are means along axis 3, for a field or a strain along it, and linearity is tested only there. Coordinations are Hoppe's effective ones.", "known_errors": ["Mean errors of r²SCAN+rVV10 against measurements at room temperature, with marks that were set beforehand: undoped wurtzites' stiffness, 5% on 15 values (mark 10%); undoped wurtzites' piezoelectric constants, 17% on 6 values (mark 20%); undoped wurtzites' static permittivity, 8% on 5 values (mark 15%); AlScN's stiffness, 5% on 14 values (mark 10%) and 8% on 6 changes with doping (mark 50%); AlScN's piezoelectric constants e, 10% on 11 values (mark 20%) and 22% on 2 changes with doping (mark 50%); AlScN's piezoelectric constants d, 13% on 7 values (mark 30%); d33 in wurtzite alloys other than AlScN, 57% on 4 values (mark 30%), which misses; their gain in d33, 37% on 6 changes with doping (mark 50%); AlN alloys' coupling, 36% on 7 values (mark 30%) and 65% on 2 changes with doping (mark 50%), which misses; AlN alloys' sound speed, 6% on 5 values (mark 7%) and 20% on 3 changes with doping (mark 50%); AlN alloys' static permittivity, 19% on 8 values (mark 20%); wurtzites' optical permittivity, 12% on 11 values (mark 10%) and 37% on 5 changes with doping (mark 50%), which misses.", "For AlN and its alloys alone, the sizes were off by these amounts: static permittivity −35 to +15% (9 values); constants e −13 to +24% (14 values); constants d −22 to +28% (9 values); coupling −4 to +94% (7 values); stiffness −16 to +14% (19 values); optical permittivity −6 to −3% (3 values).", "Most alloys' measured values are films' or resonators', and laboratories differ by up to about half, so that error may not all be the method's. Strained films, GaN's piezoelectric constants and hosts other than AlN, GaN and ZnO weren't checked against measurements.", "Against denser k-meshes, in three alloys, the semilocal permittivities, stiffnesses and e33 moved by 0.2% at most, and the shears' e by under 2%.", "In 8 polar cells VASP, along our DFT code's patterns of shifts, differed on average by 12.6% in the ions' part of ε33, 1.2% in e33 and 0.3% in C33.", "In 12 nitride alloys, the standard deviation between two or three quasi-random arrangements was 0 to 8% in e33, 1 to 12% in d33f and 0 to 5% in ε33."], "phases": {"wurtzite": {"static_permittivity_33": {"r²SCAN+rVV10": 9.24, "r²SCAN": 9.28, "PBEsol": 9.92, "LDA": 9.63, "HSE06": 9.27}, "static_permittivity_11": {"r²SCAN+rVV10": 7.64, "r²SCAN": 7.67, "PBEsol": 8.15, "LDA": 7.95, "HSE06": 7.63}, "optical_permittivity_33": {"r²SCAN+rVV10": 4.27, "r²SCAN": 4.26, "PBEsol": 4.65, "LDA": 4.55, "HSE06": 4.19}, "optical_permittivity_11": {"r²SCAN+rVV10": 4.09, "r²SCAN": 4.07, "PBEsol": 4.43, "LDA": 4.34, "HSE06": 4.02}, "e33_C_per_m2": {"r²SCAN+rVV10": 1.6, "r²SCAN": 1.55, "PBEsol": 1.67, "LDA": 1.74, "HSE06": 1.61}, "e31_C_per_m2": {"r²SCAN+rVV10": -0.63, "r²SCAN": -0.61, "PBEsol": -0.66, "LDA": -0.69, "HSE06": -0.63}, "e15_C_per_m2": {"r²SCAN+rVV10": -0.33, "r²SCAN": -0.31, "PBEsol": -0.35, "LDA": -0.37, "HSE06": -0.33}, "d33_pm_per_V": {"r²SCAN+rVV10": 6.2, "r²SCAN": 5.9, "PBEsol": 7.2, "LDA": 7.2, "HSE06": 6.3}, "d31_pm_per_V": {"r²SCAN+rVV10": -2.5, "r²SCAN": -2.4, "PBEsol": -3.0, "LDA": -3.0, "HSE06": -2.6}, "d15_pm_per_V": {"r²SCAN+rVV10": -2.9, "r²SCAN": -2.7, "PBEsol": -3.4, "LDA": -3.5, "HSE06": -2.9}, "d33f_pm_per_V": {"r²SCAN+rVV10": 4.6, "r²SCAN": 4.45, "PBEsol": 5.23, "LDA": 5.19, "HSE06": 4.66}, "e31f_C_per_m2": {"r²SCAN+rVV10": -1.13, "r²SCAN": -1.08, "PBEsol": -1.22, "LDA": -1.28, "HSE06": -1.14}, "thickness_coupling_kt2_percent": {"r²SCAN+rVV10": 8.2, "r²SCAN": 7.7, "PBEsol": 9.0, "LDA": 9.6, "HSE06": 8.4}, "C33_GPa": {"r²SCAN+rVV10": 348, "r²SCAN": 347, "PBEsol": 319, "LDA": 334, "HSE06": 345}, "C11_GPa": {"r²SCAN+rVV10": 381, "r²SCAN": 379, "PBEsol": 352, "LDA": 370, "HSE06": 379}, "C12_GPa": {"r²SCAN+rVV10": 137, "r²SCAN": 134, "PBEsol": 132, "LDA": 140, "HSE06": 137}, "C13_GPa": {"r²SCAN+rVV10": 108, "r²SCAN": 106, "PBEsol": 107, "LDA": 113, "HSE06": 110}, "C44_GPa": {"r²SCAN+rVV10": 114, "r²SCAN": 115, "PBEsol": 104, "LDA": 108, "HSE06": 115}, "sound_speed_along_c_km_per_s": {"r²SCAN+rVV10": 10.81, "r²SCAN": 10.8, "PBEsol": 10.45, "LDA": 10.6, "HSE06": 10.78}, "gap_eV": {"r²SCAN+rVV10": 4.36, "r²SCAN": 4.37, "PBEsol": 3.61, "LDA": 3.88, "HSE06": 5.11}, "lattice_constants_A": {"r²SCAN+rVV10": [3.119, 4.981], "r²SCAN": [3.123, 4.988], "PBEsol": [3.129, 4.991], "LDA": [3.104, 4.951], "HSE06": [3.121, 4.977]}, "what_explains_them_in_r²SCAN+rVV10": {"c_over_a": 1.597, "mean_u": 0.3828, "least_and_most_buckling_of_a_column_A": [0.5, 0.63], "volume_per_cation_site_A3": 20.98, "density_g_per_cm3": 3.24, "by_element": {"Al": {"coordination": 4.0, "bond_A": 1.885, "bader_charge_e": 2.5, "born_charge_11_33_e": [2.52, 2.68], "shift_against_N_pm_per_MV_per_cm": 0.22, "shift_against_N_pm_per_percent_of_strain": 0.97}, "Mg": {"coordination": 4.0, "bond_A": 2.023, "bader_charge_e": 1.7, "born_charge_11_33_e": [1.92, 2.01], "shift_against_N_pm_per_MV_per_cm": 0.26, "shift_against_N_pm_per_percent_of_strain": 1.8}, "N": {"coordination": 4.0, "bond_A": 1.889, "bader_charge_e": -2.5, "born_charge_11_33_e": [-2.49, -2.64]}, "O": {"coordination": 3.8, "bond_A": 1.924, "bader_charge_e": -1.78, "born_charge_11_33_e": [-2.22, -2.36], "shift_against_N_pm_per_MV_per_cm": -0.01, "shift_against_N_pm_per_percent_of_strain": 0.45}}, "largest_shear_stress_that_the_held_shape_leaves_GPa": 0.2, "vacancies'_and_guest_anions'_sites": [{"what": "O", "bonded_sites": ["Al", "Al", "Al", "Mg"], "nearest_dopant_A": 1.9}, {"what": "O", "bonded_sites": ["Al", "Al", "Al", "Mg"], "nearest_dopant_A": 1.9}, {"what": "O", "bonded_sites": ["Al", "Al", "Al", "Mg"], "nearest_dopant_A": 1.9}, {"what": "O", "bonded_sites": ["Al", "Al", "Mg", "Mg"], "nearest_dopant_A": 1.9}], "effective_polar_frequency_11_33_per_cm": [662, 593], "ions'_part_of_the_permittivity_33": {"linear": 4.97, "between fields of ±1 MV/cm": 4.97}, "with_the_ions_clamped": {"e33_C_per_m2": -0.39, "C33_GPa": 447}, "ions'_part_of_e33_C_per_m2": {"linear": 1.99, "between strains of ±0.5%": 1.99}}}}, "changes": {"from": "AlN, stress-free", "the wurtzite phase's static permittivity along c": {"r²SCAN+rVV10": 0.09, "r²SCAN": 0.11, "PBEsol": 0.13, "LDA": 0.1, "HSE06": 0.12, "methods_agree_on_the_sign": "yes"}, "the wurtzite phase's e33, in C/m²": {"r²SCAN+rVV10": 0.09, "r²SCAN": 0.09, "PBEsol": 0.08, "LDA": 0.1, "HSE06": 0.08, "methods_agree_on_the_sign": "yes"}, "the wurtzite phase's d33 with its plane clamped, in pm/V": {"r²SCAN+rVV10": 0.68, "r²SCAN": 0.64, "PBEsol": 0.75, "LDA": 0.76, "HSE06": 0.64, "methods_agree_on_the_sign": "yes"}, "the wurtzite phase's thickness coupling kt², in %": {"r²SCAN+rVV10": 1.4, "r²SCAN": 1.3, "PBEsol": 1.4, "LDA": 1.7, "HSE06": 1.3, "methods_agree_on_the_sign": "yes"}, "the wurtzite phase's C33, in GPa": {"r²SCAN+rVV10": -36, "r²SCAN": -37, "PBEsol": -35, "LDA": -37, "HSE06": -36, "methods_agree_on_the_sign": "yes"}}, "r²SCAN+rVV10_structure_of_the_wurtzite_phase": {"cell_A": [[9.357, 0.0, 0.0], [0.0, 10.805, 0.0], [0.0, 0.0, 9.961]], "fractional_positions": {"Al": "0.9989 0.0012 0.0007; 0.1672 0.2505 0.9991; 0.0019 0.1680 0.2499; 0.1639 0.4163 0.2528; 0.9949 0.0010 0.5009; 0.1669 0.2521 0.4999; 0.0014 0.1673 0.7494; 0.1627 0.4169 0.7519; 0.9991 0.5002 0.9998; 0.1640 0.7493 0.0012; 0.9981 0.6670 0.2496; 0.1637 0.9163 0.2434; 0.9985 0.4989 0.4998; 0.1642 0.7472 0.5002; 0.9983 0.6667 0.7498; 0.1666 0.9171 0.7544; 0.3327 0.0007 0.9995; 0.5003 0.2498 0.0016; 0.3319 0.1688 0.2504; 0.5043 0.4129 0.2419; 0.5020 0.2435 0.4996; 0.3345 0.1643 0.7502; 0.3334 0.4992 0.0059; 0.4990 0.7503 0.9931; 0.3291 0.6689 0.2531; 0.5009 0.9210 0.2509; 0.5030 0.7521 0.5036; 0.3303 0.6705 0.7525; 0.4988 0.9175 0.7516; 0.6679 0.0006 0.9987; 0.8337 0.2499 0.9991; 0.6690 0.1652 0.2492; 0.8342 0.4149 0.2494; 0.6686 0.9981 0.4994; 0.8351 0.2490 0.4998; 0.6659 0.1658 0.7483; 0.8331 0.4166 0.7495; 0.6668 0.4976 0.0029; 0.8351 0.7516 0.0003; 0.8351 0.9168 0.2496; 0.6744 0.5015 0.5023; 0.8306 0.7490 0.5012; 0.6683 0.6658 0.7498; 0.8339 0.9171 0.7499", "Mg": "0.3356 0.0010 0.4983; 0.5001 0.4152 0.7544; 0.3336 0.5018 0.4931; 0.6688 0.6669 0.2483", "N": "0.0010 0.0024 0.1918; 0.1666 0.2514 0.1886; 0.0020 0.1640 0.4412; 0.1559 0.4134 0.4393; 0.0021 0.9997 0.6896; 0.1685 0.2521 0.6922; 0.0008 0.1667 0.9399; 0.1676 0.4182 0.9416; 0.0000 0.5007 0.1900; 0.1668 0.7501 0.1917; 0.9987 0.6667 0.4414; 0.0008 0.5006 0.6912; 0.1651 0.7513 0.6899; 0.0002 0.6662 0.9397; 0.1648 0.9157 0.9453; 0.3315 0.9992 0.1943; 0.5009 0.2460 0.1929; 0.3326 0.1791 0.4361; 0.3309 0.9973 0.7023; 0.4993 0.2406 0.6852; 0.3336 0.1669 0.9428; 0.4976 0.4168 0.9564; 0.3350 0.5019 0.2000; 0.3344 0.6821 0.4381; 0.5124 0.9113 0.4351; 0.4980 0.7488 0.6962; 0.3316 0.6660 0.9431; 0.5004 0.9166 0.9442; 0.6675 0.9986 0.1889; 0.8354 0.2479 0.1902; 0.6698 0.1651 0.4395; 0.8335 0.4145 0.4403; 0.6672 0.9981 0.6909; 0.8344 0.2491 0.6905; 0.6667 0.1669 0.9402; 0.8341 0.4161 0.9401; 0.6686 0.4900 0.1904; 0.8441 0.7569 0.1866; 0.6646 0.6651 0.4512; 0.8357 0.9156 0.4409; 0.6746 0.5033 0.6884; 0.8342 0.7517 0.6927; 0.6663 0.6667 0.9448; 0.8340 0.9182 0.9396", "O": "0.1519 0.9113 0.4346; 0.5146 0.4106 0.4375; 0.4864 0.7567 0.1828; 0.3207 0.5078 0.6975"}}, "run_times": ["one phase's search with PET-MAD, and its r²SCAN+rVV10 relaxations in our DFT code, 2 runs (96 atoms): 915 to 1,893 s each on 8 vCPUs (Intel Xeon).", "r²SCAN+rVV10 relaxations and responses to fields and strains, for 1 phase, in our DFT code (96 atoms): 933 s on 16 vCPUs (AMD EPYC).", "the phases relaxed again in r²SCAN, in our DFT code, with steps from PET-MAD (96 atoms): 37 s on 8 vCPUs (AMD EPYC).", "r²SCAN relaxations and responses to fields and strains, for 1 phase, in our DFT code (96 atoms): 524 s on 16 vCPUs (Intel Xeon).", "the phases relaxed again in PBEsol, in our DFT code, with steps from PET-MAD (96 atoms): 34 s on 8 vCPUs (AMD EPYC).", "PBEsol relaxations and responses to fields and strains, for 1 phase, in our DFT code (96 atoms): 259 s on 16 vCPUs (AMD EPYC).", "the phases relaxed again in LDA, in our DFT code, with steps from PET-MAD (96 atoms): 38 s on 8 vCPUs (AMD EPYC).", "LDA relaxations and responses to fields and strains, for 1 phase, in our DFT code (96 atoms): 363 s on 16 vCPUs (AMD EPYC).", "HSE06 relaxations and responses to fields and strains, for 1 phase, in our DFT code (96 atoms): 119 s on one H100."]}